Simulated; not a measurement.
{"formula": "Na3AlF6", "space_group": "P2_1/c", "property": "the electronic and static permittivities, Born charges and optical vibrations at Γ", "method": {"name": "the dielectric response, starting from the crystal as relaxed in RPBE", "program": "our DFT code", "run_in": "RPBE", "as_run": ["Our DFT code calculated the response to a field and the vibrations at Γ by perturbation theory in RPBE, for the relaxed crystal."], "by_quantity": ["birefringence: RPBE, of the electrons alone, at long wavelengths; in size", "refractive index: RPBE, of the electrons alone, at long wavelengths"], "in_general": "Perturbation theory gives the electronic permittivity and, except in most magnets, the Born charges. Where it can't take the ground state's functional, another stands in. Harmonic vibrations give the ions' part. Against measurements, r²SCAN's electronic permittivity was typically 5% off (HSE06's 2%), at worst 31% high or 66% low, and the top frequency 3%. Across 120 crystals, r²SCAN's static permittivity was typically 4% off below 20, and 21% above. Our DFT code gives the electrons' response and force constants. A repeat uses VASP. Our own scripts take slopes where runs give only forces or Berry phases, impose symmetry and sum rules, find the modes, and apply Gonze and Lee's formulas."}, "notes": ["Our DFT code calculated the response to a field and the vibrations at Γ by perturbation theory in RPBE, for the relaxed crystal."], "values": {"electronic_permittivity": 1.83, "static_permittivity": 8.2, "refractive_index": 1.354, "birefringence": 0.002, "lowest_optical_vibration_at_Γ_in_cm⁻¹": 67, "highest_vibration_at_Γ_without_the_longitudinal_shift_in_cm⁻¹": 561, "highest_vibration_at_Γ_with_the_longitudinal_shift_in_cm⁻¹": 618}, "structure": {"cell": {"a": 5.6, "b": 5.797, "c": 9.841, "beta": 124.64}, "sites": [["Na", "2a", 0, 0, 0], ["Na", "4e", 0.231, 0.0502, 0.7454], ["Al", "2d", 0.5, 0, 0.5], ["F", "4e", 0.1852, 0.1739, 0.4539], ["F", "4e", 0.2703, 0.7361, 0.4331], ["F", "4e", 0.3912, 0.0497, 0.2852]], "relaxed_in": "RPBE", "starting_structure": "a measured one from the Crystallography Open Database"}, "notes_on_the_results": {"notes": ["Electronic permittivity ε∞, with the ions held: 1.83 along b, and from 1.83 to 1.84 in the plane of a and c, with a mean of 1.83. Well below the gap and above the vibrations, the mean gives a refractive index of 1.354, and the birefringence is 0.002.", "Born charges in e, as means over directions: Na1 +1.08, Na2 +1.09, Al +2.68, F1 −0.99 (principal values −1.26, −0.86 and −0.84), F2 −0.99 (principal values −1.29, −0.86 and −0.83), F3 −0.99 (principal values −1.27, −0.87 and −0.82).", "Static permittivity, with the ions free and the cell held: 6.66 along b, and from 6.56 to 11.4 in the plane of a and c, with a mean of 8.21. Of the 6.38 that the ions add to the mean, 1.84 comes from the vibration at 77 cm⁻¹ (kinetic energy 63% F, 26% Na and 11% Al), 0.98 from that at 150 cm⁻¹ (55% Na and 41% F) and 0.70 from that at 135 cm⁻¹ (60% Na and 31% F). The polar vibrations' mean frequency, weighted by what each adds and taken over inverse squares, is 113 cm⁻¹.", "Optical vibrations at Γ, without the longitudinal shift, run from 67 to 561 cm⁻¹, and number 57. The lowest one's kinetic energy is 75% F and 25% Na, and the highest one's 67% Al and 32% F. With the field that a long polar wave brings, the highest frequency in any direction is 618 cm⁻¹, and that vibration's kinetic energy is 61% Al and 37% F."]}, "run_times": {"this_calculation": ["Our DFT code, RPBE DFPT Γ-point phonons, permittivity and Born charges with their ground state (20 atoms, 36 k-points): 72 s on 16 vCPUs (AMD EPYC)."]}}